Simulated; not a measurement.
{"formula": "CsBi(SO4)2", "space_group": "R-3", "property": "refractive index and optical absorption", "method": {"name": "r²SCAN with spin–orbit coupling, by independent particles, with the shift that would give HSE06's gap without the coupling, and without excitons, local fields or phonons", "program": "dft", "known_error": "In our tests it missed 15 measured gaps of compounds of Tl, Pb or Bi by 0.4 eV on average, mostly too low, and eight refractive indices were 4% too high."}, "notes": ["Each transition is smeared by 0.1 eV, which limits how well an onset is placed.", "The remaining notes are on the crystal's structure and ground state.", "With spin–orbit coupling a gap in r²SCAN is usually too narrow, so it needn't be nearer the real one than the gap without."], "caution": "The crystal's structure or ground state is in some doubt; see the notes after the results.", "structure": {"cell": {"a": 5.167, "c": 26.391}, "sites": [["Cs", "3a", 0, 0, 0], ["Bi", "3b", 0, 0, 0.5], ["S", "6c", 0, 0, 0.2393], ["O", "6c", 0, 0, 0.2942], ["O", "18f", 0, 0.2713, 0.2196]], "relaxed_in": "r²SCAN", "starting_structure": "a calculated one from the Alexandria database"}, "values": {"refractive_index_at_long_wavelengths": 1.73, "electronic_permittivity": 2.98, "refractive_index_at_589_nm": 1.76, "refractive_index_at_589_nm_by_polarisation": {"across c": 1.75, "along c": 1.77}, "birefringence_at_long_wavelengths": 0.013, "birefringence_at_589_nm": 0.015, "abbe_number": 30, "onset_of_direct_absorption_at_1_per_μm_eV": 4.69, "onset_above_band_gap_eV": 0.02, "onset_of_direct_absorption_at_10_per_μm_eV": 4.69, "direct_absorption_at_589_nm_per_μm": 0, "efficiency_of_an_ideal_solar_cell_0.5_μm_thick_by_direct_absorption_percent": 0.0}, "ground_state": {"method": "r²SCAN", "program": "dft", "energy_above_hull_meV_per_atom": 23, "magnetic_order": "none"}, "notes_on_the_results": {"notes": ["Every transition is moved up by 0.88 eV, which without the coupling would make the least direct gap 6.01 eV, as in HSE06. The coupling narrows r²SCAN's least direct gap by 1.32 eV, to 3.82 eV, which the shift makes 4.69 eV. It narrows r²SCAN's band gap by 1.31 eV, and the same change turns the 5.98 eV in HSE06 into 4.67 eV.", "Up to 12 eV, the mean ε₂, smoothed by 0.1 eV, has 5 peaks, of which the lowest in energy and the most prominent are 2.7 at 4.8 eV, 1.7 at 5.4 eV, 3.6 at 7.3 eV and 2.6 at 9.2 eV.", "Without the coupling, by the same functional and shift, absorption would reach 1 per μm at 6.01 eV, which is 0.03 eV above its band gap of 5.98 eV; the index at 589 nm would be 1.73; the Abbe number would be 41.6; a film's efficiency would be 0.0%.", "The remaining notes are on the crystal's structure and ground state.", "The crystal lies 23 meV per atom above another structure of this formula, one built by analogy with a form of TlBiS₂O₈, in space group C2/c.", "Without spin–orbit coupling, a wide gap in r²SCAN of an oxide of Bi is typically within about 10% of the measured edge of absorption."]}, "run_times": {"this_property": ["r²SCAN single point (12 atoms, 49 k-points): 5 s on 4 vCPUs (Intel Xeon).", "HSE06 single point with band energies (12 atoms, 32 k-points, bands at 2 k-points): 20 s on 16 vCPUs (Intel Xeon).", "r²SCAN+SOC single point with band energies (12 atoms, 49 k-points, with a search for the band edges over many further k-points): 10 s on 16 vCPUs (AMD EPYC).", "r²SCAN+SOC single point with independent-particle optics (12 atoms, 108 k-points, 2,916-point k-mesh for the optics, 168 bands): 5.0 min on 16 vCPUs (AMD EPYC).", "r²SCAN single point with independent-particle optics (12 atoms, 108 k-points, 2,916-point k-mesh for the optics, 84 bands): 31 s on 16 vCPUs (AMD EPYC).", "r²SCAN single point with independent-particle optics (12 atoms, 98 k-points, 84 bands, k·p interpolation between the k-points): 26 s on 4 vCPUs (Intel Xeon).", "Together these used 99 vCPU-minutes."]}}